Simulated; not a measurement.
{"formula": "YRhBi2", "space_group": "I4/mmm", "property": "magnetic moments under pressure", "method": {"name": "r²SCAN+rVV10, from cells of slightly less and more volume with the shape and atoms relaxed, at 0 K", "program": "dft", "known_error": "In our tests of r²SCAN on three strongly magnetic metals, the net moment's fall with pressure was within 12% of the measured one in two of them, but three times too small in YFe₂, and in 29 crystals whose d ln m/d ln V was 1 or more, another meta-GGA found no magnetic order in half, and typically differed by a factor of two in the rest."}, "notes": ["The values leave out spin–orbit coupling.", "The remaining notes are on the crystal's structure and ground state.", "The magnetic orders were compared without spin–orbit coupling, which is strong on Rh, and can change which is lowest."], "caution": "The crystal's structure or ground state is in some doubt; see the notes after the results.", "structure": {"cell": {"a": 4.54, "c": 19.021}, "sites": [["Y", "4e", 0, 0, 0.1374], ["Rh", "4d", 0, 0.5, 0.25], ["Bi", "4c", 0, 0.5, 0], ["Bi", "4e", 0, 0, 0.3319]], "relaxed_in": "r²SCAN+rVV10", "starting_structure": "a calculated one from the Alexandria database"}, "values": {"log_moment_slope_with_log_volume": 1.45, "hydrostatic_bulk_modulus_GPa": 74.7}, "ground_state": {"method": "r²SCAN+rVV10", "program": "dft", "energy_above_hull_meV_per_atom": 78, "magnetic_order": "ferromagnetic"}, "notes_on_the_results": {"notes": ["With 2% less and more volume (steps of 0.02 in ln V), and the shape and atoms relaxed, in the same magnetic order, the pressure changes by +1.58 and −1.41 GPa, which is a bulk modulus of 74.7 GPa. Each 1% of volume changes a by 0.29% and c by 0.42%.", "The integral of the spin density's size, which is 0.14 μB per atom, changes by −2.82% when squeezed and by +2.98% when stretched, so d ln m/d ln V is 1.45. The net moment changes by −0.014 and +0.015 μB per formula unit.", "The remaining notes are on the crystal's structure and ground state.", "DFT often gives a metal weak moments that the real one lacks, so this one's may not be real."]}, "run_times": {"this_property": ["r²SCAN+rVV10 relaxation in a fixed cell, 5 runs (8 atoms, 512 k-points, spin-polarised): from 13 s to 22 s (both of those: 3 steps) on 16 vCPUs, summing to 90 s."]}}